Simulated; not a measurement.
{"formula": "Eu3Al2P4", "space_group": "C2/c", "property": "magnetic ordering temperature, exchange couplings and magnons", "method": {"name": "r²SCAN+U (U = 5.4 eV on Eu) linear response, with a classical Monte Carlo", "program": "The DFT code and UppASD 6.0.2"}, "notes": ["These values belong to the calculated collinear order, which may well not be the real one, and another order would have others.", "The spins are turned slightly, with all the electrons free to relax, and the energy is mapped on E = −Σ J e·e over pairs of unit vectors, so a positive J favours parallel spins.", "The model leaves out anisotropy, which can hold a collinear order against a small gain.", "The Curie–Weiss temperature is much rougher than an ordering temperature, and can have the wrong sign where couplings compete.", "A coupling's neighbours are the number of such pairs that an atom of its first site has, on average.", "An element's sites are numbered as they come in the structure.", "The remaining notes are on the crystal's structure and ground state.", "r²SCAN can make the volume of a compound of divalent Eu 5% too small.", "r²SCAN can choose the wrong magnetic order in a metal."], "caution": "Some of these results are doubtful; see the notes after them.", "structure": {"cell": {"a": 12.925, "b": 10.024, "c": 6.542, "beta": 90.12}, "sites": [["Eu", "4e", 0, 0.098, 0.25], ["Eu", "8f", 0.1204, 0.3708, 0.5351], ["Al", "8f", 0.2047, 0.1242, 0.9149], ["P", "8f", 0.1156, 0.3249, 0.025], ["P", "8f", 0.1584, 0.0827, 0.5698]], "relaxed_in": "r²SCAN", "starting_structure": "a calculated one from the Materials Project"}, "values": {"curie_temperature_K": null, "mean_field_temperature_K": null, "curie_weiss_temperature_K": 31, "model_keeps_the_order": false, "magnon_bandwidth_meV": null, "mean_spins_with_what_they_induce_μB": {"Eu1": 7.0, "Eu2": 7.0}, "chief_couplings": [{"pair": "Eu1–Eu2", "distance_Å": 3.66, "neighbours": 2, "J_meV": 3.13}, {"pair": "Eu1–Eu2", "distance_Å": 5.72, "neighbours": 2, "J_meV": -1.38}, {"pair": "Eu1–Eu2", "distance_Å": 5.72, "neighbours": 2, "J_meV": 0.41}, {"pair": "Eu1–Eu1", "distance_Å": 3.82, "neighbours": 2, "J_meV": 2.46}, {"pair": "Eu2–Eu2", "distance_Å": 4.07, "neighbours": 1, "J_meV": 1.74}, {"pair": "Eu2–Eu2", "distance_Å": 4.17, "neighbours": 3, "J_meV": 1.03}, {"pair": "Eu2–Eu2", "distance_Å": 4.2, "neighbours": 1, "J_meV": 0.9}]}, "ground_state": {"method": "r²SCAN", "program": "dft", "energy_above_hull_meV_per_atom": 0, "magnetic_order": "ferromagnetic"}, "notes_on_the_results": {"notes": ["Europium's couplings are weak, so they can be sensitive to the PAW data, to the U, and to the orbitals on which that acts, which here are orthogonalised pseudo-atomic ones.", "In this calculation it is an insulator, with a gap of 0.79 eV. That is judged on a k-mesh, between whose points so narrow a gap may close.", "All of one atom's couplings add up to: Eu1 +10.2, Eu2 +7.00 meV. The model fades them out between 7 and 14 Å, and each sum is of the faded ones, though the chief couplings are given whole.", "Cooled in UppASD, the model ends in a spiral with a period of about 16 Å, 0.68 meV per spin below this order. That gain is 14.3% of the cooled state's energy. In that state the Eu2–Eu2 pairs at 4.17 Å that are parallel in this order have a mean cosine of +0.40, and the Eu1–Eu2 pairs at 5.72 Å that are parallel in this order have a mean cosine of +0.10.", "In a classical Monte Carlo (UppASD) the cooled state orders at 19 K, against 39 K in mean field. Since that state isn't the collinear order that was calculated, neither of its temperatures is given as a value. Couplings from small turns may not hold so far from the calculated order, so they suggest only that turning some spins would lower it.", "The response is on a k-mesh of 75 points, with a smearing of 0.05 eV.", "The remaining notes are on the crystal's structure and ground state.", "r²SCAN puts europium's filled 4f states too high, which often closes a gap, and then makes its magnetic order unreliable. In that functional the crystal's electrons nearly fill whole bands, so the real one may well be a semiconductor."]}, "run_times": {"this_property": ["r²SCAN+U single point (18 atoms, 36 k-points, spin-polarised, light settings): 13 s on 16 vCPUs (AMD EPYC).", "r²SCAN+U single point with exchange couplings (18 atoms, 75 k-points, spin-polarised): 10 min on 16 vCPUs (Intel Xeon).", "UppASD, classical Heisenberg Monte Carlo temperature scan with the model's ground state (6 spins and 480 couplings per cell, supercells of some thousands of spins): 3.5 min on 2 vCPUs (Intel Xeon).", "Together these used 3.0 vCPU-hours."]}}